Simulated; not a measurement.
{"material": "amorphous Si₈Te₅₂S₄₀", "nominal_atomic_percent": {"S": 40.0, "Si": 8.0, "Te": 52.0}, "how_its_cells_were_made": "A learned potential (a NEP) cooled 6 melts of about 100 atoms (starting temperature 1200 K) at 0.7 K/ps, under 0.3 GPa, and another, PET-MAD, annealed them. VASP, in r²SCAN+rVV10 without spin, then relaxed each glass's atoms and volume at 0 K. The melts were cooled under a load, which was chosen to bring six trial glasses near their measured densities. So fast a quench leaves more disorder than a real glass has, and the composition may really crystallise or unmix.", "cell": "Number 2 of 6. One cell's values scatter about the glass's.", "atoms_in_the_cell": {"S": 40, "Si": 8, "Te": 52}, "structure": {"method": "A learned potential's quench, last relaxed in r²SCAN+rVV10 by our DFT code.", "cubic_cell_side_angstrom": 14.833, "positions_angstrom": {"S": [[12.28, 5.75, 2.49], [10.3, 9.68, 10.89], [1.8, 2.86, 5.22], [2.16, 4.3, 10.24], [6.53, 14.1, 11.42], [11.61, 3.76, 14.82], [3.33, 6.01, 4.75], [5.26, 9.43, 9.68], [5.93, 7.4, 6.76], [8.94, 10.52, 9.51], [2.53, 1.96, 14.3], [3.98, 10.43, 6.88], [12.43, 14.56, 10.9], [9.29, 5.89, 6.01], [9.43, 10.19, 14.3], [4.6, 4.08, 7.05], [0.21, 4.35, 0.94], [3.73, 12.71, 9.65], [10.65, 9.83, 6.21], [6.66, 12.41, 8.29], [14.51, 11.19, 4.83], [0.67, 10.84, 9.05], [14.75, 2.6, 8.82], [13.65, 10.24, 8.23], [3.58, 8.74, 1.75], [9.78, 4.6, 8.87], [4.51, 8.03, 13.02], [10.88, 11.72, 2.15], [3.26, 14.38, 3.92], [14.51, 2.62, 12.38], [8.51, 0.02, 6.13], [0.3, 14.13, 13.83], [11.53, 12.89, 10.15], [5.45, 0.88, 8.63], [3.01, 7.16, 8.12], [13.0, 2.31, 2.92], [1.99, 0.75, 11.1], [0.13, 5.88, 4.61], [13.63, 6.71, 13.22], [4.83, 3.11, 3.54]], "Si": [[0.92, 2.55, 10.62], [5.59, 13.83, 9.5], [1.03, 1.08, 12.97], [3.67, 3.91, 5.11], [4.54, 8.62, 7.86], [4.22, 6.13, 6.68], [13.02, 3.94, 1.55], [4.89, 11.26, 8.62]], "Te": [[14.34, 6.39, 8.08], [8.09, 4.8, 12.26], [11.95, 3.49, 9.14], [10.69, 2.92, 4.23], [11.67, 14.74, 6.95], [6.16, 11.69, 12.62], [8.93, 8.99, 7.68], [4.52, 0.05, 6.19], [5.3, 14.3, 1.01], [7.21, 10.28, 2.33], [10.51, 8.13, 14.58], [4.34, 4.56, 11.3], [8.14, 3.56, 5.54], [10.03, 4.97, 1.82], [4.06, 5.81, 13.77], [12.84, 5.92, 5.76], [7.91, 6.94, 0.26], [5.41, 1.72, 11.68], [10.72, 0.99, 12.11], [6.88, 8.75, 13.12], [11.9, 5.94, 11.72], [6.87, 12.0, 4.44], [14.01, 13.72, 7.89], [7.28, 0.86, 4.32], [5.87, 2.24, 14.35], [12.22, 9.74, 2.32], [5.48, 8.26, 3.13], [14.68, 9.21, 6.32], [6.65, 4.94, 3.51], [9.56, 12.1, 5.94], [13.0, 9.11, 13.0], [1.83, 10.25, 12.61], [1.38, 2.31, 1.55], [0.21, 11.94, 11.17], [10.77, 11.65, 12.28], [14.29, 10.09, 0.45], [4.3, 12.43, 3.01], [11.17, 14.28, 14.36], [0.73, 13.31, 5.68], [13.6, 0.42, 0.64], [8.99, 6.91, 3.85], [1.91, 9.74, 3.29], [8.03, 3.27, 9.94], [2.15, 1.22, 6.99], [9.11, 0.74, 2.11], [12.6, 7.81, 9.64], [8.57, 2.87, 14.23], [3.7, 12.02, 13.76], [7.85, 13.55, 0.56], [11.45, 13.09, 4.2], [12.5, 2.61, 6.48], [0.15, 7.61, 2.87]]}}, "density": {"method": "The volume that VASP's r²SCAN+rVV10 gave after the learned potential's quench.", "known_error": "It was about 4% under the measured density in 32 chalcogenide glasses and films.", "g_per_cm3": 4.14}, "thermal_conductivity": {"method": "Calculated by the harmonic theory of Allen and Feldman, in r²SCAN+rVV10 without spin, by our plane-wave PAW DFT code. That relaxed the cell's atoms again at its volume, to 0.003 eV/Å, and found its force constants by perturbation theory, at 300 eV and Γ. They were interpolated to 4×4×4 wavevectors. The long-ranged forces of the Born charges are left out in this cell, where the filled and empty levels at that k-point, which may be a defect's, lie within 0.5 eV, and the levels there are smeared by 0.05 eV. A mode's diffusivity sums its couplings to the others by the heat flux, and we gave that sum's delta function a Gaussian's standard deviation of 0.38 meV, which is four spacings of the lower half of the modes. The modes have Bose–Einstein statistics, and the structure is frozen at every temperature. Anharmonicity, the long free paths of sound waves, any electrons' heat and a film's interfaces are left out.", "known_error": "It usually reads low, and it failed its check on changes. For about 35 chalcogenide glasses and films at room temperature, it gave a median of about 0.75 of the measured value, and 0.6 to 1.15 for eight in ten. Most bulk selenides read about 0.7, as did Ge₂Sb₂Te₅, the best-measured film, while one laboratory's films and two Te-rich glasses mostly read high. It followed the changes among bulk Ge–Ga–Se glasses, but among like tellurides it did worse than assuming none. Other temperatures are unchecked, and many such glasses soften or crystallise below 600 K.", "cautions": ["Some of these results are doubtful; see the notes after them."], "at_300_k_w_per_m_k": 0.133, "along_x_y_and_z_at_300_k_w_per_m_k": [0.13, 0.137, 0.131], "by_temperature_w_per_m_k": {"100 K": 0.124, "150 K": 0.129, "200 K": 0.131, "250 K": 0.132, "300 K": 0.133, "400 K": 0.134, "500 K": 0.134, "600 K": 0.134}, "notes_on_the_results": {"cautions": ["In this cell, some interpolated modes away from Γ are imaginary, and are left out."]}}, "run_times": ["r²SCAN+rVV10 relaxation, perturbation theory and Allen–Feldman sums in our DFT code (100 atoms): 988 s on 16 vCPUs (AMD EPYC)."]}